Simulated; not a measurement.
{"formula": "CoNi5", "space_group": "P-6m2", "property": "optical response and colour of a metal", "method": {"name": "r²SCAN", "program": "dft", "known_error": "In our tests on 21 metals, its reflectance near 633 nm missed the measured one by 4 percentage points in the median, but by 19 to 28 in copper, TiN and AuAl₂, and in an earlier test by 38 in VN."}, "notes": ["The spectrum is that of independent particles, without local fields or spin–orbit coupling. The free electrons' damping isn't calculated, but taken as 0.1 eV. The transitions between bands are smeared by 0.1 eV, and their lifetimes, which would smooth peaks and dips, are left out.", "A reflectance is a flat surface's at normal incidence, and the colour is that of its mirror reflection in daylight. They and ε are means over polarisations. The film is free-standing and has that mean ε, and the sunlight is AM1.5G. The sphere is far smaller than the wavelength, and a value for a range is a mean over photon energy.", "These are the figures of the magnetic order that is given, and can change much with that order. The plasma energy and colour can be far off if the moments are false.", "The lowest plasmon is taken as the first energy at which ε₁ rises through zero with an ε₂ under 2, or under 5 if that zero is sharp.", "The remaining notes are on the crystal's structure and ground state.", "r²SCAN puts the magnetic metals Cr, Fe and Co too low in energy beside many of their compounds, so one that has been made can seem unstable, most of all where that element is among its competing phases.", "r²SCAN can give a metal moments that are too large, or that the real one lacks, and can choose the wrong order."], "caution": "The crystal's structure or ground state is in some doubt; see the notes after the results.", "structure": {"cell": {"a": 2.456, "c": 12.135}, "sites": [["Co", "1a", 0, 0, 0], ["Ni", "1d", "1/3", "2/3", 0.5], ["Ni", "2g", 0, 0, 0.3328], ["Ni", "2h", "1/3", "2/3", 0.1653]], "relaxed_in": "r²SCAN", "starting_structure": "a calculated one from the Alexandria database"}, "values": {"unscreened_plasma_energy_of_free_electrons_eV": 6.9, "least_unscreened_plasma_energy_over_polarisations_eV": 6.02, "polarisation_of_plasmon_and_onset": "across c", "lowest_plasmon_eV": null, "interband_onset_eV": null, "reflectance_percent": {"450 nm": 67, "550 nm": 70, "633 nm": 69, "650 nm": 70}, "permittivity_at_633_nm": {"ε1": -14, "ε2": 24}, "interband_ε2": {"0.5 eV": 50, "0.75 eV": 39, "1 eV": 31, "1.25 eV": 40, "1.5 eV": 34, "2 eV": 23, "3 eV": 12, "5 eV": 4.0}, "plasmonic_quality_−ε1/ε2_at_633_nm": 0.58, "colour_CIELAB": {"L*": 87, "a*": -2, "b*": 2, "C*": 3}, "sunlight_absorbed_by_an_opaque_piece_percent": 27, "daylight_through_a_10_nm_film_percent": 17, "width_of_hyperbolic_range_eV": 0.0, "absorption_of_a_small_sphere_in_water_um2_per_um3": {"400 to 700 nm": 13, "700 to 1350 nm": 3.4}, "mean_interband_ε2_from_800_to_2500_nm": 37}, "ground_state": {"method": "r²SCAN", "program": "dft", "energy_above_hull_meV_per_atom": 34, "magnetic_order": "ferromagnetic"}, "notes_on_the_results": {"notes": ["The free electrons' plasma energy is 6.90 eV (7.3 across c and 6.0 along c). The plasmon is given for light polarised across c, where the crystal conducts best. That polarisation's ε₁ first rises through zero at 5.88 eV, but with an ε₂ of 5.1 that is too damped to count as a plasmon. That polarisation has no plasmon up to 24 eV.", "Up to 8 eV, the mean ε₂ of the transitions between bands has a local peak of 7.2 at 6.2 eV. For light polarised across c, the ε₂ of the transitions between bands is already over 1 at 0.3 eV, the lowest energy that is looked at, so no onset is given.", "At 633 nm, depending on the polarisation, it reflects 71% across c and 64% along c, a contrast of 7 points.", "Between 0.5 and 5 eV, a small sphere of it in water absorbs with its most prominent peak at 4.80 eV, where its cross-section for each volume is 118 μm² per μm³ and ε is −2.8 + 4.2i for the polarisation that absorbs most. The sphere's plasmon needs ε₁ near −3.5 and a small ε₂.", "From 5.75 eV to 5.87 eV, ε₁ is negative for one polarisation and positive for another. But to count as hyperbolic it has to be larger in size than ε₂ in both, and no such range is 0.05 eV wide. Within that stretch it comes nearest at 5.81 eV, where ε is −0.24 + 5.0i across c and 0.23 + 4.9i along c.", "The remaining notes are on the crystal's structure and ground state.", "Another structure of this formula, one from Alexandria in space group P4/mmm, lies 28 meV per atom below the crystal."]}, "run_times": {"this_property": ["r²SCAN single point with independent-particle optics (6 atoms, 1,600 k-points, 112 bands, k·p interpolation between the k-points, spin-polarised): 4.7 min on 4 vCPUs (AMD EPYC)."]}}